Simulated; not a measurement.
{"formula": "Y2MgCu9", "space_group": "R-3m", "property": "Bader charges", "method": {"name": "r²SCAN, with Bader's analysis of the density", "program": "our DFT code", "known_error": "In our tests on over 100 crystals, our DFT code's and VASP's mean charges of an element differed by 0.01 e in the median, and by about 0.3 e at most, in perchlorates, where our DFT code's match a calculation with all the electrons."}, "notes": ["Sites are numbered by element in the order of the structure's list, and are given only where an element's atoms differ by 0.05 e or more.", "A Bader charge is not an oxidation state: in a salt it's usually smaller, and in an alloy it also counts how the atoms share the space.", "Our own script averages the atoms' charges, and gives any maximum of the density on a bond between two like atoms of a non-metal or metalloid to those atoms.", "Electrons between the atoms, as in an electride, count as an atom's unless the density has a maximum there."], "structure": {"cell": {"a": 5.039, "c": 24.665}, "sites": [["Y", "6c", 0, 0, 0.1366], ["Mg", "3a", 0, 0, 0], ["Cu", "3b", 0, 0, 0.5], ["Cu", "6c", 0, 0, 0.3328], ["Cu", "18h", 0.1662, 0.8338, 0.2526]], "relaxed_in": "r²SCAN", "starting_structure": "a calculated one from the Alexandria database"}, "values": {"mean_charges_e": {"Y": 1.52, "Mg": 1.57, "Cu": -0.51}, "charges_of_unlike_sites_e": {"Cu1": -0.76, "Cu2": -0.36, "Cu3": -0.52}, "mean_basin_volumes_Å3": {"Y": 15.4, "Mg": 6.8, "Cu": 15.9}}, "ground_state": {"method": "r²SCAN", "program": "our DFT code", "energy_above_hull_meV_per_atom": 92, "magnetic_order": "none"}, "run_times": {"this_property": ["Our DFT code, r²SCAN single point with Bader charges (12 atoms, 500 k-points): 73 s on 4 vCPUs (Intel Xeon)."]}}